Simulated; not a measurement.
{"formula": "TaSb2", "space_group": "C2/m", "property": "electron–phonon coupling and superconductivity", "method": {"name": "An attempt at harmonic phonons and their coupling to the electrons by linear response in PBEsol, with spin–orbit coupling, and then at the isotropic Eliashberg equations, with an assumed μ* of 0.13, the conventional value (arXiv:cond-mat/9604124), which we take at the phonons' root mean square energy", "program": "dft"}, "notes": ["The second relaxation has no spin–orbit coupling.", "It's in PBEsol since we don't run r²SCAN's linear response with spin–orbit coupling."], "caution": "Some of these results are doubtful; see the notes after them.", "values": {"electron_phonon_coupling_lambda": null, "superconducting_temperature_K": null}, "structure": {"cell": {"a": 10.271, "b": 3.69, "c": 8.356, "beta": 120.48}, "sites": [["Ta", "4i", 0.151, 0, 0.1893], ["Sb", "4i", 0.1483, 0, 0.5347], ["Sb", "4i", 0.4048, 0, 0.11]], "relaxed_in": "r²SCAN", "starting_structure": "a calculated one from the Materials Project"}, "measured": ["The measured Sommerfeld coefficient is 1.2 mJ/K² per mole of formula units, below 10 K, from the heat capacity, on a single crystal (Fujii et al., arXiv:2312.11007, 2023).", "A measured coefficient includes the enhancement of the electrons' mass by phonons and by spin fluctuations."], "ground_state": {"method": "r²SCAN", "program": "dft", "energy_above_hull_meV_per_atom": 0, "magnetic_order": "none"}, "notes_on_the_results": {"notes": ["No value is given. It is a semimetal or a poor metal, with a plasma energy of 1.4 eV in PBEsol, whose few carriers depend too much on the functional and the mesh.", "The run's numbers follow all the same. They may be far off.", "The DFT code relaxed the crystal again in PBEsol, where its volume is 2.8% smaller. Linear response gave its harmonic phonons and their coupling to the electrons, with spin–orbit coupling, on a mesh that stands for a supercell 12 Å wide. The electrons' smearing of 0.4 eV, with which the phonons were calculated, can hide a weak charge-density wave. For the sums over the Fermi surface, the phonons and their coupling were interpolated onto a much denser mesh.", "Coupling: λ = 0.10, with 0.14 states per eV per atom at PBEsol's Fermi level. The phonons that couple have a logarithmic mean of 13.4 meV and a root mean square of 16.4 meV, so λ⟨ω²⟩ = 27 meV². That product goes inversely as the mass of the atoms that move, so it weighs light atoms most, and compares the strength of scattering only between crystals of like masses. The highest phonon is 28.1 meV.", "Phonons under 15.3 meV give half of λ. By wavevector, the 11% of the zone that couples most strongly gives half. The three lowest of the 18 branches give 26%. By the atoms that move, Ta gives 0.03 and Sb gives 0.06.", "Transition: the isotropic Eliashberg equations give none down to 0.1 K with an assumed repulsion of μ* = 0.13, or even 0.10.", "The coupling makes the electrons 1 + λ = 1.10 times as heavy, and with that their heat capacity over the temperature is γ = 1.10 mJ/(mol K²) per formula unit. The bands alone give a plasma energy of E = 1.4 eV and a Fermi speed of v = 0.33 × 10⁶ m/s, in the mean over directions. With no isotropic transition, no gap, penetration depth or coherence length is given.", "With an eighth of the points on the mesh for the Fermi surface, λ comes out within 1%. The full mesh's density of states is within 3% of the converged one. The phonons' own mesh wasn't refined. The phonons were calculated directly at none of the wavevectors that would double the primitive cell, so an instability there could be missed."], "on_the_method": {"known_error": "In our tests on 11 heavy superconductors it gave 0.4 to 3.4 times the measured transition temperatures, and typically 0.8 times. Those runs had passed the checks that this one failed."}}, "run_times": {"this_property": ["PBEsol single point, 2 runs (6 atoms): 5 s (72 k-points) and 16 s (756 k-points) on 4 vCPUs (AMD EPYC).", "PBEsol relaxation (6 atoms, 300 k-points, 6 steps): 17 s on 4 vCPUs (AMD EPYC).", "PBEsol+SOC DFPT electron–phonon coupling with its ground state, Boltzmann resistivity and Eliashberg equations (6 atoms, 405 k-points, 15-point q-mesh, 7,680-point fine k- and q-mesh): 6.1 h on 60 vCPUs (Intel Xeon).", "Together these used 367 vCPU-hours."]}}